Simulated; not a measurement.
{"formula": "Ca2Si", "space_group": "Pnma", "property": "point defect", "of": {"defect": "interstitial Si"}, "method": {"name": "r²SCAN supercell at one k-point, searched from several starting structures in PBEsol, corrected for its size, and set against HSE06's band edges", "program": "VASP 6.6.1, with our DFT code for the band edges and the permittivity, and pydefect 0.10.1 for the correction", "known_error": "This sort of defect wasn't checked systematically, but donors' levels deeper than 0.1 eV were 0.4 eV from measured ones on average, and anion vacancies' 0.6 eV; formation energies were 0.5 eV off for Schottky and Frenkel pairs, nearly all in halides, and a like calculation of neutral oxygen vacancies was 0.8 eV off."}, "notes": ["Charges from +4 to 0 were calculated, in a supercell of 48 atoms whose images lie 11.8 Å apart. There, at one mean-value k-point, away from Γ, VASP relaxed 23 defect structures with PBEsol, and then, with r²SCAN, the best at each charge that the defect held. A relaxation stops, often at its first step in the second functional, once it is predicted to gain under 4 meV more in the first or 8 meV in the second, and that gain is counted. One that runs out of steps may have up to 50 meV left. The size correction (after Kumagai and Oba) uses a static permittivity of 23 to 27 by axis, from our DFT code's perturbation theory with r²SCAN. That functional gives this crystal a direct gap of only 0.54 eV, so the permittivity is a rough one, from a coarse k-mesh that avoids the points of high symmetry."], "caution": "Some of these results are doubtful; see the notes after them.", "values": {"host_band_gap_eV": 0.71, "stable_charges": null, "transition_levels": [{"charges": "+2/+1", "above_valence_band_eV": 0.03, "below_conduction_band_eV": 0.68}, {"charges": "+1/0", "above_valence_band_eV": 0.41, "below_conduction_band_eV": 0.3}], "formation_energy_with_fermi_level_at_valence_band_top_eV": {"+3": 2.32, "+2": 1.68, "+1": 1.71, "0": 2.12}, "formation_energy_with_fermi_level_in_mid_gap_eV": 2.06, "growth_for_these_energies": {"favours_the_defect": "most", "chemical_potentials_from_elements_at_0_K_eV": {"Si": -0.86}, "in_equilibrium_with": ["solid Ca₅Si₃ from the Materials Project"]}, "opposite_growth": {"chemical_potentials_from_elements_at_0_K_eV": {"Si": -1.63}, "in_equilibrium_with": ["elemental Ca"], "adds_to_formation_energy_eV": 0.77}, "unpaired_electrons": {"+2": 0, "+1": 1, "0": 0}, "capture_of_a_carrier": {"charge_before": 0, "captures": "hole", "zero_phonon_line_eV": 0.41, "relaxation_energy_eV": 0.12, "mean_phonon_energy_meV": null, "huang_rhys_factor": null, "classical_barrier_to_nonradiative_capture_eV": null, "emission_peak_if_radiative_eV": 0.29, "emission_width_at_300_K_eV": 0.18}}, "structure": {"cell": {"a": 7.619, "b": 4.815, "c": 9.007}, "sites": [["Ca", "4c", 0.0194, 0.25, 0.1776], ["Ca", "4c", 0.1537, 0.25, 0.5751], ["Si", "4c", 0.2534, 0.25, 0.8958]], "relaxed_in": "r²SCAN", "starting_structure": "a calculated one from the Materials Project"}, "ground_state": {"method": "r²SCAN", "program": "our DFT code", "energy_above_hull_meV_per_atom": 0, "magnetic_order": "none"}, "notes_on_the_results": {"notes": ["Aligned by the mean electrostatic potential, HSE06's valence-band top lies 0.10 eV below r²SCAN's, and its conduction-band bottom 0.07 eV above r²SCAN's, whose gap is 0.54 eV with the supercell's settings. Unless it is said below, a deep level stays put while those edges move, so its depth changes by that edge's shift.", "At a charge of +2, it has 2 Si at 2.28 to 2.40 Å and 1 Ca at 2.77 Å. At a charge of +1, with one unpaired electron and 31% of the atoms' spin on one Si, it has 2 Si at 2.31 to 2.45 Å and 1 Ca at 2.77 Å. At a charge of 0, it has 2 Si at 2.35 to 2.48 Å and 3 Ca at 2.75 to 2.79 Å.", "From its element at 0 K, whatever else that would form, it costs 0.86 eV less.", "At a charge of 0 the defect can capture a hole from the valence-band top, which frees 0.41 eV. The atoms then move, by 1.3 amu^½ Å in mass-weighted distance, and give 0.12 eV to phonons, so the emission peaks at 0.29 eV. Of that relaxation, 0.06 eV is the correction for the cell's size, mostly for the ions' polarisation beyond it. The motion and its forces are only those within the cell. They relax too little within the cell for the phonons' energy to be told from noise, but by a classical estimate the band is 0.18 eV wide at half its height at 300 K. As it came, that energy is 33 meV, for a Huang–Rhys factor of 3.6, which is only for information. The two states' parabolas cross 0.18 eV up, which is the classical barrier to capture without light. Any error in HSE06's gap passes into these energies. With so little relaxation the barrier can't be told from noise either. In our tests in GaN, this method's emission peaks were 0.15 to 0.9 eV too low.", "No run was made at a negative charge, since the search stops where PBEsol shows no level of the defect's own for more electrons, so such a state isn't ruled out. That near the valence-band top, and at so high a charge, (+2/+1) may not lie in the gap at all, given the error of the correction for the cell's size. Not every starting structure settled in the search for a distortion that traps an electron at a charge of +2, so a lower state at a charge of +1 may have been missed.", "A separate search, for the crystal's doping limits, found this defect lower, with a formation energy at the valence-band top of 2.55 eV at a charge of −1 and 3.16 eV at −2. So which charges are stable isn't settled, nor is any level or energy that this undercuts.", "These numbers aren't settled, and are only for information. The charges that came out stable are +2, +1 and 0.", "With the Fermi level at the valence-band top, the formation energy is 2.87 eV at a charge of +4. By these runs that charge is never stable, and in a larger cell the defect may not keep it.", "At a charge of +3, where it isn't stable, the last carriers may be the band's own, which only so small a cell holds near the defect. The level (+2/+1) lies inside r²SCAN's own valence band, and would leave the gap if it moved with that edge to HSE06's. Each charge's spin was chosen in PBEsol, at a k-point that splits degenerate levels, so a higher one may be the true one. Only its likeliest places were calculated, so a lower one may have been missed. Only the nearest neighbours are listed, so longer bonds may be left out.", "The remaining notes are on the crystal's structure and ground state.", "At its size, the gap in r²SCAN is typically 20 to 40% too narrow, by our tests, and can be under half the real one."]}, "run_times": {"this_property": ["Our DFT code, r²SCAN single point (12 atoms, 45 k-points): 7 s on 4 vCPUs (AMD EPYC).", "Our DFT code, HSE06 single point with band energies (12 atoms, 54 k-points, bands at 2 k-points): 88 s on 16 vCPUs (AMD EPYC).", "Our DFT code, r²SCAN single point with band energies (12 atoms, 72 k-points, bands at 4 k-points): 14 s on 4 vCPUs (AMD EPYC).", "Our DFT code, r²SCAN DFPT permittivity and Born charges with their ground state (12 atoms, 45 k-points): 2.3 min on 16 vCPUs (AMD EPYC).", "Our DFT code, r²SCAN DFPT Γ-point phonons with their ground state (12 atoms, 45 k-points): 6.8 min on 16 vCPUs (AMD EPYC).", "pydefect, finite-size charge corrections, 22 runs: 2 to 3 s each on 4 vCPUs, summing to 45 s.", "Its runs, timed or not, include those on the perfect crystal, and any on an element, but not those behind its hull of competing phases."]}}